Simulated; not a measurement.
{"material": "amorphous SiO₂/largely crystalline HfO₂ with an oxide layer of Ce, at 3.6×10¹⁴ cations/cm²", "family": "thinner and thicker dipole layers between amorphous silica and largely crystalline hafnia", "design": {"dopant": "Ce", "codopant": null, "share": 50, "cations": 4}, "added_cations_1e14_per_cm2": {"Ce": 3.63}, "method": "Learned potentials made this structure. NEP89 quenched the two films, and PET-MAD relaxed them, and then, with every mass set to 25 u, melted the middle of the stack at 5000 K, held it at 3200 K for 4.5 ps, cooled it to 1400 K in 9 ps and then to 100 K, and relaxed it. r²SCAN at 500 eV (PAW, Γ point, dipole correction) then relaxed it for up to 12 steps, towards 0.12 eV/Å. Atoms tagged 0 stayed where the potentials put them, and those tagged 2 moved as one body. The undoped stacks' and crystalline oxides' values were calculated beforehand in the DFT code, with the same PAW files. A threshold shift is the vacuum step of a blank, which is the same stack with a layer of HfO₂, less this stack's. The blank's layer has as many cations as this one. What HSE06 adds to the blank is taken from a blank with eight. No cell was tested for whether bonds still join the silica to the hafnia.", "check_against_measurements": "At this dose the method failed its check. With La, Al and Y, mean shifts from the blank were 0.165 V off, where predicting no shift gives 0.166, though the three came out in the measured order. From the stack with no layer, which wasn't the check's zero, they were 0.05 V off. The measured values were interpolated or scaled from other doses, and the other elements and quantities are unchecked at this one. No measured shift was compared for Ce.", "limits": "There is no silicon channel, gate metal or fixed charge, and the layer was put at the interface by hand. The potentials have no explicit long-range electrostatics. PET-MAD's energies favour large dipoles more than r²SCAN's do, so it probably exaggerates differences between layers. The slab's free faces can set its gap. The melt's height is fixed by an assumed volume for each oxide, which the added thickness mostly repeats.", "note": "This is one small glass. Its step scatters from glass to glass by 0.6 to 1.2 V, depending on the layer, so only the mean of many is a prediction. A state's shares are as the DFT code divides it among the atoms, and another division would give other shares.", "zero_of_the_shifts": "The blank only adds HfO₂ to HfO₂, which should shift nothing, yet its vacuum step lies 0.21 ± 0.05 V from that of the stack with no layer, for an unknown cause. So the zero of these shifts is unsure by about that much, and those from the blank were mostly more negative than the measured ones.", "threshold_shift_of_all_cells_V": {"mean": -0.343, "standard_error": 0.061, "cells": 125, "mean_from_the_stack_with_no_layer": -0.133}, "r2SCAN": {"vacuum_step_hafnia_less_silica_eV": -1.37, "slab_gap_eV": 1.666, "highest_filled_state_shares": {"O": 0.95, "Si": 0.0, "Hf": 0.05, "Ce": 0.0}, "lowest_empty_state_shares": {"O": 0.04, "Si": 0.0, "Hf": 0.0, "Ce": 0.96}, "threshold_shift_V": 0.25, "largest_force_left_eV_per_angstrom": 0.095, "dopants": {"Ce": {"effective_coordination_number": 4.73, "oxygen_bond_angstrom": 2.216, "share_of_its_oxygens_on_Si": 0.14, "share_of_its_oxygens_on_Hf": 0.9}}, "Si_O_Si_bridges": 45, "oxygens_on_one_Si": 6, "O_O_bonds": 0}, "HSE06_on_that_structure": {"vacuum_step_hafnia_less_silica_eV": -1.447, "slab_gap_eV": 3.183}, "structure_from_the_learned_potentials": {"cell_angstrom": [10.5, 10.5, 28.0], "elements": "O O O O Si O O Si O O O Si O O Si O O Si O O O O O O O O O O Si O Si O Si O O Si O Si O O O O Si O Si O O Si O O Si Si Si O O Si O O O O O Si Si O Si Si O Si Si Si O O O O O O O O O O O Hf Hf O Hf Hf O O O O O O O O O O O O O Hf O Hf O Hf O O O Hf O O O O Hf O O O O O Hf O Hf O Hf Hf Hf Hf Hf Hf Hf Hf O O O Hf Hf O O Hf O O O Hf O Hf Ce O Ce O O O O O O Ce Ce O", "tags": "101111010100111100110011010010011000100010010101010101110000000101001001112111112221212111222121222222121211122211112212112111112122122222221112111111111111", "positions_angstrom": [[1.072, 1.845, 9.954], [8.316, 8.392, 5.435], [4.684, 5.556, 12.561], [1.936, 0.666, 12.108], [1.641, 2.124, 11.452], [9.748, 4.689, 16.645], [6.318, 6.711, 5.256], [4.599, 2.406, 11.366], [1.421, 1.264, 5.51], [6.38, 9.788, 10.538], [6.534, 1.057, 5.935], [5.37, 5.598, 5.948], [3.954, 9.456, 10.022], [4.367, 5.473, 9.771], [7.792, 9.294, 11.22], [0.535, 3.201, 12.108], [9.181, 1.003, 5.576], [1.27, 0.757, 8.807], [7.565, 1.309, 14.394], [8.542, 2.512, 12.223], [0.269, 9.429, 5.711], [5.67, 9.144, 5.743], [8.014, 7.815, 11.929], [2.917, 7.414, 8.928], [2.613, 5.385, 7.551], [5.59, 3.618, 11.061], [7.86, 4.992, 8.112], [8.038, 2.604, 7.293], [5.281, 5.201, 11.106], [3.978, 0.631, 5.711], [2.709, 4.539, 6.167], [9.13, 6.29, 9.939], [2.56, 8.69, 9.866], [3.137, 3.019, 6.464], [5.168, 0.045, 8.008], [8.206, 8.943, 8.335], [1.406, 9.717, 9.34], [0.126, 0.5, 6.094], [1.202, 4.577, 5.574], [2.591, 0.856, 7.88], [3.041, 2.918, 11.377], [9.595, 8.329, 7.756], [6.825, 8.054, 6.017], [6.732, 5.881, 10.896], [2.78, 1.459, 6.379], [4.838, 1.388, 10.154], [8.992, 4.563, 5.773], [8.223, 6.321, 11.296], [10.44, 6.802, 5.782], [9.0, 5.134, 12.207], [10.389, 5.257, 6.255], [2.28, 9.598, 12.603], [3.793, 6.082, 8.392], [1.187, 9.326, 13.761], [9.428, 3.719, 10.0], [8.62, 1.202, 13.2], [3.939, 5.173, 5.279], [8.042, 10.459, 7.77], [7.034, 8.044, 7.646], [0.086, 0.824, 7.706], [4.993, 6.322, 7.348], [9.786, 8.22, 6.141], [7.77, 4.099, 6.763], [8.635, 9.096, 9.866], [9.235, 4.966, 8.982], [5.153, 10.409, 9.638], [6.305, 4.276, 6.104], [5.329, 0.082, 6.385], [9.497, 3.657, 11.623], [7.97, 1.132, 6.658], [10.423, 5.112, 7.89], [2.123, 8.47, 11.43], [4.467, 3.47, 15.415], [9.601, 3.601, 19.02], [5.617, 7.074, 22.69], [9.725, 6.936, 19.099], [4.354, 3.603, 18.993], [3.925, 1.758, 17.287], [7.249, 9.801, 17.816], [2.092, 4.606, 15.564], [8.38, 1.823, 20.927], [1.66, 8.82, 22.316], [4.246, 0.071, 21.217], [2.251, 5.329, 18.336], [9.494, 3.573, 21.217], [5.839, 5.412, 18.532], [5.658, 5.317, 20.734], [4.407, 7.028, 19.108], [5.909, 7.361, 14.605], [4.387, 5.504, 17.056], [8.059, 7.069, 22.742], [2.807, 0.07, 22.74], [3.131, 5.321, 20.928], [5.807, 10.302, 15.439], [0.366, 7.072, 22.688], [0.844, 7.023, 17.12], [5.617, 3.57, 22.691], [0.41, 8.819, 20.731], [2.808, 3.57, 22.744], [1.659, 5.32, 22.316], [8.059, 0.07, 22.74], [6.912, 8.819, 22.317], [6.894, 3.626, 18.978], [1.66, 1.818, 22.316], [6.83, 4.91, 16.688], [0.408, 5.321, 20.73], [4.666, 0.079, 19.089], [3.163, 10.305, 17.633], [1.191, 0.391, 17.435], [3.13, 1.822, 20.927], [8.382, 8.82, 20.927], [8.379, 5.321, 20.926], [4.53, 8.753, 14.953], [9.607, 9.805, 16.06], [1.877, 1.902, 15.006], [6.784, 1.957, 17.048], [8.058, 3.572, 22.744], [5.658, 1.812, 20.734], [5.919, 8.626, 18.658], [0.407, 1.812, 20.732], [3.174, 3.779, 17.166], [9.637, 0.104, 19.121], [6.91, 1.819, 22.318], [2.952, 7.044, 17.421], [0.801, 0.11, 15.175], [0.266, 5.368, 18.333], [0.064, 1.788, 18.486], [8.097, 3.591, 17.368], [4.245, 3.572, 21.22], [5.545, 1.992, 18.636], [2.808, 7.07, 22.741], [5.658, 8.818, 20.734], [10.071, 1.225, 13.964], [9.496, 0.071, 21.215], [6.911, 5.32, 22.318], [3.13, 8.82, 20.927], [0.367, 3.572, 22.686], [4.246, 7.072, 21.217], [5.618, 0.072, 22.69], [0.367, 0.071, 22.688], [2.195, 8.723, 18.392], [7.799, 0.35, 16.208], [4.506, 8.694, 17.157], [9.496, 7.071, 21.215], [4.994, 5.553, 14.76], [3.784, 9.565, 13.244], [4.449, 1.456, 14.795], [9.339, 1.929, 16.819], [6.979, 7.003, 18.575], [8.36, 10.389, 12.256], [2.959, 10.135, 15.662], [3.36, 7.164, 15.39], [4.914, 1.785, 12.811], [0.502, 3.48, 15.207], [10.438, 8.763, 18.155], [1.318, 3.089, 17.59]]}, "structure_after_r2SCAN": {"cell_angstrom": [10.5, 10.5, 28.0], "elements": "O O O O Si O O Si O O O Si O O Si O O Si O O O O O O O O O O Si O Si O Si O O Si O Si O O O O Si O Si O O Si O O Si Si Si O O Si O O O O O Si Si O Si Si O Si Si Si O O O O O O O O O O O Hf Hf O Hf Hf O O O O O O O O O O O O O Hf O Hf O Hf O O O Hf O O O O Hf O O O O O Hf O Hf O Hf Hf Hf Hf Hf Hf Hf Hf O O O Hf Hf O O Hf O O O Hf O Hf Ce O Ce O O O O O O Ce Ce O", "tags": "101111010100111100110011010010011000100010010101010101110000000101001001112111112221212111222121222222121211122211112212112111112122122222221112111111111111", "positions_angstrom": [[1.055, 1.853, 9.939], [8.316, 8.392, 5.435], [4.54, 5.556, 12.519], [1.703, 0.6, 12.129], [1.506, 2.072, 11.473], [9.144, 4.407, 16.487], [6.318, 6.711, 5.256], [4.5, 2.315, 11.407], [1.421, 1.264, 5.51], [6.241, 9.669, 10.486], [6.534, 1.057, 5.935], [5.37, 5.598, 5.948], [3.795, 9.523, 10.046], [4.313, 5.395, 9.75], [7.64, 9.2, 11.182], [0.354, 3.093, 12.124], [9.181, 1.003, 5.576], [1.27, 0.757, 8.807], [7.223, 1.217, 14.309], [8.326, 2.477, 12.178], [0.269, 9.429, 5.711], [5.67, 9.144, 5.743], [7.868, 7.737, 11.907], [2.94, 7.422, 8.913], [2.613, 5.385, 7.551], [5.474, 3.556, 11.178], [7.86, 4.992, 8.112], [8.038, 2.604, 7.293], [5.188, 5.143, 11.11], [3.978, 0.631, 5.711], [2.709, 4.539, 6.167], [9.096, 6.26, 9.971], [2.464, 8.67, 9.826], [3.137, 3.019, 6.464], [5.168, 0.045, 8.008], [8.206, 8.943, 8.335], [1.329, 9.706, 9.29], [0.126, 0.5, 6.094], [1.202, 4.577, 5.574], [2.591, 0.856, 7.88], [2.931, 2.823, 11.507], [9.595, 8.329, 7.756], [6.825, 8.054, 6.017], [6.657, 5.775, 10.86], [2.78, 1.459, 6.379], [4.77, 1.384, 10.132], [8.992, 4.563, 5.773], [8.128, 6.248, 11.284], [10.44, 6.802, 5.782], [8.873, 5.051, 12.206], [10.389, 5.257, 6.255], [1.922, 9.482, 12.53], [3.793, 6.082, 8.392], [0.73, 9.206, 13.579], [9.374, 3.687, 9.979], [8.289, 1.143, 13.134], [3.939, 5.173, 5.279], [8.042, 10.459, 7.77], [7.034, 8.044, 7.646], [0.086, 0.824, 7.706], [4.993, 6.322, 7.348], [9.786, 8.22, 6.141], [7.77, 4.099, 6.763], [8.563, 9.058, 9.881], [9.235, 4.966, 8.982], [5.05, 10.39, 9.623], [6.305, 4.276, 6.104], [5.329, 0.082, 6.385], [9.343, 3.586, 11.594], [7.97, 1.132, 6.658], [10.423, 5.112, 7.89], [1.898, 8.381, 11.331], [3.832, 3.241, 15.189], [8.968, 3.32, 18.862], [4.981, 6.782, 22.515], [9.127, 6.638, 18.919], [3.739, 3.297, 18.821], [3.385, 1.473, 17.098], [6.631, 9.593, 17.679], [1.456, 4.436, 15.488], [7.743, 1.531, 20.753], [1.023, 8.528, 22.141], [3.61, -0.221, 21.042], [1.684, 5.06, 18.184], [8.857, 3.281, 21.042], [5.215, 5.138, 18.4], [5.022, 5.025, 20.559], [3.797, 6.752, 18.924], [5.539, 7.177, 14.692], [3.801, 5.186, 16.908], [7.423, 6.777, 22.567], [2.171, -0.222, 22.566], [2.494, 5.029, 20.754], [5.297, 10.134, 15.264], [-0.27, 6.78, 22.513], [0.257, 6.726, 16.951], [4.981, 3.278, 22.517], [-0.227, 8.527, 20.556], [2.171, 3.278, 22.569], [1.023, 5.028, 22.141], [7.422, -0.222, 22.566], [6.275, 8.527, 22.143], [6.278, 3.355, 18.815], [1.023, 1.526, 22.142], [6.232, 4.634, 16.494], [-0.229, 5.029, 20.555], [4.049, -0.2, 18.935], [2.584, 10.032, 17.489], [0.633, 0.147, 17.315], [2.494, 1.53, 20.753], [7.745, 8.528, 20.752], [7.743, 5.03, 20.751], [4.084, 8.488, 14.874], [9.086, 9.58, 15.886], [1.408, 1.734, 15.058], [6.192, 1.709, 16.872], [7.422, 3.28, 22.569], [5.021, 1.52, 20.559], [5.341, 8.364, 18.508], [-0.229, 1.52, 20.557], [2.574, 3.467, 16.984], [9.04, -0.193, 18.943], [6.274, 1.527, 22.143], [2.359, 6.739, 17.219], [0.316, -0.102, 15.09], [-0.3, 5.06, 18.175], [-0.535, 1.513, 18.351], [7.499, 3.312, 17.22], [3.608, 3.28, 21.046], [4.96, 1.705, 18.464], [2.171, 6.778, 22.567], [5.022, 8.526, 20.559], [9.733, 1.151, 13.9], [8.86, -0.221, 21.04], [6.274, 5.028, 22.144], [2.494, 8.528, 20.752], [-0.269, 3.28, 22.511], [3.609, 6.78, 21.042], [4.981, -0.22, 22.515], [-0.27, -0.221, 22.513], [1.604, 8.429, 18.182], [7.249, 0.111, 16.058], [3.951, 8.456, 17.003], [8.86, 6.779, 21.04], [4.684, 5.306, 14.74], [3.403, 9.438, 13.206], [3.856, 1.214, 14.619], [8.742, 1.652, 16.716], [6.362, 6.723, 18.396], [8.127, 10.326, 12.212], [2.41, 9.864, 15.525], [2.921, 6.877, 15.211], [4.808, 1.577, 12.794], [-0.064, 3.284, 15.028], [9.859, 8.462, 17.995], [0.71, 2.866, 17.517]]}, "run_times": ["melt and quench of 2 cells with the learned potential PET-MAD, 64 runs (156 atoms): 2,606 to 5,207 s each on 4 vCPUs (AMD EPYC, Intel Xeon).", "r²SCAN relaxation, 128 runs (156 atoms): 310 to 4,120 s each on 16 vCPUs (AMD EPYC, Intel Xeon).", "HSE06 single point, 4 runs (156 atoms): 414 to 1,351 s each on 16 vCPUs (AMD EPYC)."]}